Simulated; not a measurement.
{"formula": "Sr5P8", "space_group": "C2/m", "property": "band gap", "method": {"name": "HSE06, without phonons or spin–orbit coupling, but for the values that name the coupling", "program": "dft", "known_error": "In our tests on 150 semiconductors to which it gave 1 to 4 eV, HSE06 missed the measured gap by 0.3 eV on average, and was up to about 1 eV too narrow in ionic ones."}, "notes": ["HSE06's band edges were sought on its k-mesh, at points where the ground state's bands lie at or near their edges, and where its own levels pointed to a narrower gap. So a place that symmetry doesn't fix is usually taken from those bands, and is only rough.", "Coordinates of k are in the reciprocal axes of the conventional cell."], "structure": {"cell": {"a": 7.219, "b": 12.406, "c": 7.826, "beta": 108.19}, "sites": [["Sr", "2a", 0, 0, 0], ["Sr", "4g", 0, 0.3234, 0], ["Sr", "4h", 0, 0.1651, 0.5], ["P", "4i", 0.2891, 0, 0.7391], ["P", "4i", 0.4481, 0, 0.3393], ["P", "8j", 0.2245, 0.3527, 0.7352]], "relaxed_in": "r²SCAN+rVV10", "starting_structure": "a calculated one, made by putting other elements into a structure from the Materials Project or the Crystallography Open Database and relaxing it with the learned potential PET-OMat"}, "values": {"band_gap_eV": 1.87, "gap_type": "indirect", "valence_top_at": "near k = (0.65, 0, −0.37)", "conduction_bottom_at": "zone-boundary point k = (0, 0, 0.5)", "least_direct_gap_eV": 1.91, "least_direct_gap_at": "near k = (0.67, 0, −0.47)", "band_gap_with_spin_orbit_eV": 1.87}, "ground_state": {"method": "r²SCAN+rVV10", "program": "dft", "energy_above_hull_meV_per_atom": 5, "band_gap_eV": 1.41, "magnetic_order": "none"}, "notes_on_the_results": {"notes": ["Spin–orbit coupling doesn't change the gap in r²SCAN on this structure, and so is taken not to change HSE06's."]}, "run_times": {"this_property": ["HSE06 single point with band energies (13 atoms, 48 k-points, bands at 8 k-points): 28 s on 16 vCPUs (AMD EPYC).", "r²SCAN single point, 2 runs (13 atoms): 5 s (30 k-points) and 23 s (120 k-points) on 4 vCPUs (AMD EPYC).", "r²SCAN single point with band energies, 2 runs (13 atoms, 30 k-points): 6 s (bands at 46 k-points) and 10 s (bands at 78 k-points) on 16 vCPUs (AMD EPYC).", "r²SCAN single point with band energies, 2 runs (13 atoms, 30 k-points): 13 s (bands at 10 k-points) and 14 s (bands at 30 k-points) on 4 vCPUs (AMD EPYC).", "r²SCAN+SOC single point with band energies (13 atoms, 30 k-points, with a search for the band edges over many further k-points): 22 s on 16 vCPUs (AMD EPYC).", "Together these used 21 vCPU-minutes.", "Of these, the runs added for a study of the band edges with spin–orbit coupling (methods run: r²SCAN, r²SCAN+SOC) used 14 vCPU-minutes.", "A calculation may also rest on runs that weren't added for it."]}}